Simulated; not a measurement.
{"film": "amorphous InGaZnO₄ (cooled at 3 K/ps)", "defect": "one or two trapped holes", "series": "Trapped holes in amorphous InGaZnO₄ (cooled at 3 K/ps), from site to site", "method": "Plane-wave PAW DFT in our DFT code, at the one k-point (¼, ¼, ¼) and at the film's own fixed lattice. r²SCAN found the structures, with the middle of a smooth cutoff at 330 eV in the searches and then at 540 eV. HSE06, DD-PBE0 and HISS are single points at those structures, at 510 eV. DD-PBE0 has 1/ε∞ = 0.275 of exact exchange, by the film's calculated ε∞, and HISS is a double range-separated hybrid. An even number of electrons was relaxed without spin, and then tested for a lower magnetic state in r²SCAN, but not in the hybrids. \"HSE06, relaxed\" is no single point, but has each structure converged again in HSE06. At each charge DFT relaxed starting structures about the site. Where a first round of those gave a form of the wanted sort, with an even number of electrons, a learned potential proposed more. The lowest form of that sort was taken, which needn't be the lowest in the cell. Where hops were searched, it then settled, step by step, into any lower minimum that it reaches with its charge kept, either over less than 0.2 eV or, if that minimum is no hop away, by a way no higher than its lowest hop. The film wasn't annealed about it. No atom comes or goes, and charge 0 is the perfect film. At +2 two O are bonded, as a peroxide. The first starts lay within about 3.5 Å of the chosen O, and were followed wherever they relaxed to. At +1 one hole is trapped, within 4.2 Å of the chosen O, and may lie on other atoms. A single hole counts as trapped if two atoms have at least 0.45 of its spin in r²SCAN, by Hirshfeld's moments. r²SCAN tends to spread a hole, and to distort the film too little about it. It may find none where a hybrid would, and the hybrids' single points may bind one too weakly. That, or a missed form, would make the correlation energy U too low. So a hole was also relaxed in HSE06 directly, with the metals pushed back from one O near the defect, and the spin set there. It began from r²SCAN's lowest minimum, or from the form with no hole, and r²SCAN's starts may include its result. In \"HSE06, relaxed\", levels and comparisons between sites take the lower of the two forms, unless that hole went over 4.2 Å away. Where it's over 0.1 eV the lower, those comparisons leave out the other methods' values that involve this charge, as a film's means always do. They leave out those values in every method where HSE06's hole didn't stay at the defect, and r²SCAN's lies over 0.2 eV above one that spread or went elsewhere. A formation energy has the Fermi level at the same method's conduction edge and has Kumagai and Oba's correction for a charge's images. A level (q/q′) is the Fermi level at which those charges' lowest forms tie. Unless they say otherwise, levels are counted from the same method's conduction edge in the perfect cell, with its atoms at rest, so a positive one is in the band. The valence edge is that cell's highest filled level, and a level under it means that the holes would rather be in the band. Two charges' forms may lie at different places, and what is calculated from both then includes the energy of that move. The edges are from a 2×2×2 mesh through Γ. Electrons that spread over more than a quarter of the atoms are the band's, and give no value. Atoms' charges and spins, lengths and harmonic wavenumbers are r²SCAN's, the last with all but the defect's own atoms held. A free energy adds the ideal gases, those atoms' modes and an O₂'s spin states, less the chosen O's three modes for each O of the film that those atoms include or replace, and no other change in the film's vibrations or edges. To see whether the glass itself had relaxed, each of r²SCAN's forms was undone and relaxed, which can miss a gain. A form one hop away wasn't, and may include one. It's the end of a hop that was recorded, and others may end lower. In, Ga and Zn count as bonded to O, F or N within 2.65, 2.35 and 2.5 Å, and to Cl within 0.35 more. Two anions are bonded within 2.1 Å, or 2.3 with Cl. A metal's count of O leaves out an added O₂. Its bond to O is broken or made if it passes that length by 0.15 Å on both sides. Coordinates are in Å from the middle of the defect's anions, or from the O that has most of a lone hole, as are a form's distances to the chosen site and to other forms. The film's change leaves out any atom that is added or taken out, with its bonds.", "film's_making": "The film is modelled by 8 cubic, periodic and stoichiometric cells of 168 atoms, with no surface and no hydrogen of their own. A learned potential cooled each from a melt, at 3 K/ps from 1,900 to 700 K, at no pressure. r²SCAN relaxed the cells to zero pressure, though a cube keeps a shear stress of about 1 GPa, and aged them: it put a vacancy (neutral, and +2) or a proton at each O, or a hydride beside each metal atom, relaxed, undid that and relaxed again, and kept any form that was over 0.04 eV lower with no O–O or metal–metal bond. A wider search can still find lower ones. A sputtered or ALD film isn't made so, and its structure may differ.", "known_errors": "At 30 sites of ten such defects in three compositions, r²SCAN's search was repeated with up to twice the starts and other random shakes. Of their 55 forms, 51 kept their energy within 0.05 eV. The other four differed by 0.3 to 0.5 eV (20 to 35% of r²SCAN's mean gap), two each way, so a search can miss a lower form. In cells four times as large, relaxed again in r²SCAN at the lower cutoff and with no new search, 55 formation energies moved by 0.13 eV, and 39 levels by 0.12 (root mean squares; both about 9% of that gap). Those of charged added O, of two holes and of two trapped electrons moved by up to 0.5. One lone hole spread further there. At the same structures, 16 r²SCAN levels differed in VASP by 0.04 eV, and 47 formation energies by 0.08 (root mean squares; 3 and 6% of that gap). From each method's conduction edge, 27 two-electron levels of added O, and of N, F or Cl in an O's place, lay on average 0.60 eV higher in r²SCAN than in the RPA with G₀W₀'s edge, and 0.42 higher in HSE06 (20 and 14% of G₀W₀'s gap). DD-PBE0's and HISS's differed from the RPA's by 2 and 4% of it (root mean squares).", "lab_check": "No energy or level of this defect in an amorphous film was compared with a measurement, so those and their trends with composition are unchecked. We found no sound measured energy of a peroxide of In, Ga or Zn. In crystals, the enthalpies of making Li₂O₂, SrO₂ and BaO₂ from their metals' oxides and O₂ were compared with measured ones, at 298 K and with r²SCAN's harmonic modes. HSE06's were too high by 0.29 eV for each added O (a root mean square; 49% of their size), which misses our bar of 0.2 eV, DD-PBE0's by 49%, HISS's by 41% and r²SCAN's by 27%. HSE06's changes between metals were off by 17% of the measured changes, within our bar of 50%. In crystalline β-Ga₂O₃ a spin resonance is put down to a hole that traps itself on one O, though that is disputed. r²SCAN's search found none there, which is a miss. HSE06's direct relaxation was added after that, and so doesn't count, but traps one, with its level 0.14 eV (3% of the gap) over the valence edge. HSE06's gap of amorphous InGaZnO₄ is 21% under measured ones, and DD-PBE0's and HISS's are 8 to 9% over.", "cell": {"atoms": "In24 Ga24 Zn24 O96", "side_Å": 12.88, "film's_density_g/cm³": 5.88}, "site": "cell 5, site 136, an O that was chosen for having the largest share of its cell's highest filled level in r²SCAN", "that_O_in_the_perfect_film": {"its_metals_(and_how_many_O_each_has)": "Zn at 1.89 Å (5 O), Zn at 1.94 Å (4 O), Zn at 1.99 Å (5 O), Zn at 2.10 Å (5 O)", "Bader_charge_e": -1.27, "electron's_potential_energy_over_the_mean_at_O_eV": 0.39, "atoms_within_3.5_Å_of_it_xyz": "O 0.00 0.00 0.00; Zn 0.40 0.04 -1.85; Zn 1.74 0.02 0.86; Zn -0.40 -1.83 0.67; Zn -1.48 1.41 0.46; O 0.90 -1.29 2.27; O 1.79 1.80 -1.24; O -1.92 0.30 2.06; O 1.17 1.56 2.14; O -2.28 -1.83 0.09; Zn 1.08 2.74 0.42; O 1.60 -1.73 -2.05; O -1.25 -0.82 -2.79; In -0.15 0.19 3.25; O -0.68 3.26 0.13; O -2.82 1.65 -0.91"}, "cell's_gap_eV": {"r²SCAN": 1.35, "HSE06": 2.49, "DD-PBE0": 3.43, "HISS": 3.4, "HSE06, relaxed": 2.57}, "calculated_static_permittivity_in_the_correction": 12.8, "charges": [{"charge": "+2", "starting_structures": "48, of which 6 shared their charge with a band, or had no bond to hold it", "it_is": "a peroxide ion", "bonds": ["O–O at 1.482 Å"], "its_anions": [{"atom": "O", "its_metals_(and_how_many_O_each_has)": "In at 2.19 Å (5 O), In at 2.32 Å (5 O), Zn at 2.34 Å (5 O)", "Bader_charge_e": -0.71}, {"atom": "O", "its_metals_(and_how_many_O_each_has)": "Ga at 2.06 Å (5 O), In at 2.37 Å (5 O), Zn at 2.46 Å (4 O)", "Bader_charge_e": -0.72}], "from_the_chosen_site_Å": 3.0, "film's_change": {"furthest_move": "O by 1.53 Å", "move_over_0.5_Å": "2 O, 2 Zn and 1 Ga", "bonds_broken": "1 In–O, 1 Ga–O and 6 Zn–O", "bonds_made": "1 Ga–O and 3 Zn–O"}, "atoms_within_3.5_Å_xyz": "O -0.38 0.44 -0.46; O 0.38 -0.44 0.46; In 1.09 1.15 -1.93; Ga 2.38 -0.09 0.79; Zn 0.28 1.31 2.19; In -1.41 -1.03 -1.94; Zn -2.22 1.44 0.58; In -0.16 -2.74 0.65; O 2.68 0.80 -0.75; O 0.54 -0.76 -2.78; O -1.58 1.21 2.31; O -2.94 0.31 -0.86; O -2.13 -2.39 -0.52; O 2.03 0.64 2.50; O 2.37 -1.86 1.32; O 0.33 3.08 1.24", "its_own_atoms'_wavenumbers_cm⁻¹": [870, 442, 392, 316, 247, 197], "formation_energy_eV": {"r²SCAN": 2.61, "HSE06": 2.89, "DD-PBE0": 3.69, "HISS": 3.66, "HSE06, relaxed": 2.96}, "of_which_the_images'_correction_in_r²SCAN_eV": 0.46}, {"charge": "+1", "starting_structures": "11, of which 10 spread the hole over many atoms", "atoms_with_at_least_0.1_of_the_hole's_spin": [{"atom": "O", "its_metals_(and_how_many_O_each_has)": "In at 2.07 Å (5 O), In at 2.17 Å (5 O), Zn at 2.22 Å (5 O)", "Bader_charge_e": -1.01, "spin": 0.47}, {"atom": "O", "its_metals_(and_how_many_O_each_has)": "Ga at 1.98 Å (5 O), In at 2.24 Å (5 O), Zn at 2.24 Å (4 O)", "Bader_charge_e": -1.06, "spin": 0.44, "from_the_first_Å": 2.21}], "from_the_chosen_site_Å": 3.25, "film's_change": {"furthest_move": "Zn by 1.21 Å", "move_over_0.5_Å": "2 Zn, 1 O and 1 Ga", "bonds_broken": "1 Ga–O and 4 Zn–O", "bonds_made": "1 Ga–O and 4 Zn–O"}, "atoms_within_3.5_Å_xyz": "O 0.00 0.00 0.00; In 1.73 0.21 -1.12; In -0.77 -1.81 -0.91; O 0.90 -1.56 1.28; Zn -1.67 0.49 1.38; O -2.49 -0.69 0.05; O -1.75 2.04 0.00; O 1.15 -1.75 -1.92; Zn 0.81 0.14 2.73; In 0.23 2.90 0.24; O 1.25 2.27 -1.47; O 0.87 2.02 2.02; Ga -2.68 0.82 -1.07; O -1.04 0.17 3.11; O 3.27 -0.34 0.04; Ga 2.83 -1.25 1.55", "formation_energy_eV": {"r²SCAN": 1.91, "HSE06": 2.22, "DD-PBE0": 2.63, "HISS": 2.69, "HSE06, relaxed": 2.23}, "of_which_the_images'_correction_in_r²SCAN_eV": 0.12, "the_hole_as_it_relaxed_in_HSE06_directly,_with_that_method's_lengths_and_spins": {"atoms_with_at_least_0.1_of_the_hole's_spin": [{"atom": "O", "its_metals_(and_how_many_O_each_has)": "Zn at 1.87 Å (5 O), Zn at 1.97 Å (4 O), Zn at 2.03 Å (5 O), Zn at 2.30 Å (5 O)", "spin": 0.26}, {"atom": "O", "its_metals_(and_how_many_O_each_has)": "Ga at 1.95 Å (5 O), Zn at 2.03 Å (5 O), In at 2.14 Å (6 O), In at 2.35 Å (6 O)", "spin": 0.18, "from_the_first_Å": 3.0}, {"atom": "O", "its_metals_(and_how_many_O_each_has)": "Zn at 1.96 Å (5 O), In at 2.05 Å (5 O), In at 2.20 Å (6 O), Ga at 2.22 Å (5 O)", "spin": 0.15, "from_the_first_Å": 3.82}, {"atom": "Zn", "spin": 0.13, "from_the_first_Å": 1.87}], "from_the_chosen_site_Å": 0.06, "from_the_other_charges'_forms_Å": {"+2": 2.9}, "film's_change": {"furthest_move": "Zn by 0.17 Å"}, "formation_energy_eV": {"HSE06, relaxed": 2.28}}}], "between_the_charges'_forms_in_r²SCAN_Å": {"+2 and +1": 1.4}, "levels_from_the_conduction_edge_eV": {"(+2/0)": {"r²SCAN": -1.31, "HSE06": -1.45, "DD-PBE0": -1.85, "HISS": -1.83, "HSE06, relaxed": -1.48}, "(+2/+1)": {"r²SCAN": -0.7, "HSE06": -0.67, "DD-PBE0": -1.06, "HISS": -0.97, "HSE06, relaxed": -0.73}, "(+1/0)": {"r²SCAN": -1.91, "HSE06": -2.22, "DD-PBE0": -2.63, "HISS": -2.69, "HSE06, relaxed": -2.23}}, "those_levels_over_the_valence_edge_eV": {"(+2/0)": {"r²SCAN": 0.04, "HSE06": 1.04, "DD-PBE0": 1.58, "HISS": 1.56, "HSE06, relaxed": 1.09}, "(+2/+1)": {"r²SCAN": 0.64, "HSE06": 1.82, "DD-PBE0": 2.37, "HISS": 2.42, "HSE06, relaxed": 1.84}, "(+1/0)": {"r²SCAN": -0.56, "HSE06": 0.26, "DD-PBE0": 0.8, "HISS": 0.7, "HSE06, relaxed": 0.34}}, "correlation_energy_U,_the_second_electron's_level_less_the_first's_eV": {"r²SCAN": -1.2, "HSE06": -1.55, "DD-PBE0": -1.57, "HISS": -1.72, "HSE06, relaxed": -1.5}, "notes": ["At charge +1, r²SCAN's search also reached a form that is 0.44 eV lower, but isn't counted, as it spreads its hole over many atoms.", "In r²SCAN the level (+1/0) is under the valence edge, so that charge's holes would rather be in the band."], "note_on_the_runs": "A run of rough relaxations has up to four, with the time of all and the steps of the longest.", "run_times": ["rough r²SCAN relaxations of a search, in our DFT code, 32 runs (168 atoms): 132 to 1,581 s each on 4 vCPUs (AMD EPYC, Intel Xeon).", "relaxations with a learned potential, and not DFT (168 atoms): 7 s on one shared H100.", "r²SCAN relaxation and single point, in our DFT code, 3 runs (168 atoms): 165 to 577 s each on 8 vCPUs (AMD EPYC, Intel Xeon).", "single points in HSE06, DD-PBE0, HISS, with the search for lower states, in our DFT code, 2 runs (168 atoms): 48 to 106 s each on one H100.", "HSE06 relaxation and single point, in our DFT code, 3 runs (168 atoms): 36 to 102 s each on one H100.", "r²SCAN force constants by finite differences, in our DFT code, 2 runs (168 atoms): 191 to 332 s each on 8 vCPUs (AMD EPYC).", "rough r²SCAN relaxations of a search, in our DFT code (168 atoms): 42 s on 8 vCPUs (Intel Xeon).", "single points in HSE06, DD-PBE0, HISS, with the search for lower states, in our DFT code (168 atoms): 40 s on one H200.", "HSE06 relaxation and single point, in our DFT code (168 atoms): 27 s on one H200.", "single points in r²SCAN, HSE06, DD-PBE0, HISS, with the search for lower states, in our DFT code (168 atoms): 118 s on one H200.", "single points in HSE06, with the search for lower states, in our DFT code (168 atoms): 39 s on one H200."]}